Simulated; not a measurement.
{"series": "Guests making the same hops into vacancies of amorphous Zr₄₁Si₁₁N₄₈, in which only the guest changes", "guest": "Be", "host": "amorphous Zr₄₁Si₁₁N₄₈", "what": "One Be atom on a site of Zr, hopping into a vacancy of that site's element beside it. A real glass needn't diffuse by vacancies, which can close up, above all when it's warm.", "method": "Plane-wave PAW DFT in our DFT code, in neutral cells at the host's own lattice, with a Gaussian smearing of 0.1 eV and no vibrational terms. r²SCAN relaxed the atoms to about 0.025 eV/Å, and ran climbing-image elastic bands to 0.06, at the one k-point (¼, ¼, ¼) and without the program's default test that a top has only one unstable direction. Its energies are single points with a search for lower electronic states, on a shifted 2×2×2 mesh, with a smooth cutoff centred on 510 eV, and are extrapolated to no smearing. PBEsol and RPBE have the same structures, scaled to the host's volume in that functional, with no relaxation or search of their own, so a very low barrier can come out negative. They start from r²SCAN's state, or for a foreign guest from V to Ni afresh, with a moment on it.", "search": "The learned potential PET-MAD-S 1.6 tried 24 random vacancies, each with up to three of its nearest like atoms. 19 stayed open at both ends of a hop with a barrier, and each took its easiest such hop. r²SCAN ran 11 of them for the host's own atom, and these are among those that it confirmed. So they aren't a fair sample of all its sites, and probably favour that atom over a guest. A guest starts from that atom's band. The potential also relaxed three bowed paths for it, and r²SCAN ran the lowest that went another way, if that was about as low. Other neighbours' hops, and the vacancy's way back round the guest, weren't tried.", "definitions": "The substitution energy is that of exchanging a host atom for the guest, with both elements as reservoirs. It and the binding count from any lower state to which the host relaxed once its atom was put back (host_settled_by_eV). A vacancy's formation energy is against its own element too. The binding is positive where the guest makes the vacancy cheaper to form. The barrier is the path's top over its start. The activation over the host's own atom is the guest's barrier, less that atom's on the same hop and less the binding. An element's reference is its crystal, relaxed in each functional: hexagonal close-packed Be; hexagonal close-packed Zr. A rate is (kT/h) exp(−barrier/kT), with that prefactor assumed, for a guest that is already at the start. It ignores the hop back, and so is no rate of diffusion. Neighbours lie within 0.45 Å of the sum of the two covalent radii. Charges and volumes are Bader's, and are null where the program warned of unstable basins at or beside the guest, and for Be, whose charges proved erratic. Moments are Hirshfeld's, and in a host that is otherwise no magnet a small one on the cell alone may be an artefact. atoms_near lists those within 3.6 Å of the guest, by their x, y and z from it in Å. band is at the one k-point, and gives each image's distance of the guest from its start in Å, and its energy in eV. Of the other bands, an unfinished one was usually stopped as too high, so its top is no saddle, and one to no well ends under 0.05 eV below its top. band's_warnings are the program's own codes. estimated_change_at_a_relaxed_volume_eV comes from the pressures and the bulk modulus, and isn't included in any value.", "lab_check": "This sort of host hasn't been checked. In metallic glasses, changes between guests in the main method's mean activation over the host's own atom missed those in measured activation energies of diffusion by 105% of their size.", "known_errors": "Sites differ, and one guest's barriers in one host scatter by a median 60% of their mean. A missed path leaves a barrier too high. Twice as many bowed paths from another seed moved 48 barriers by a mean of 0.000 eV (0.0% of their mean size). Going from the one k-point to the mesh moved 1309 barriers of voids and vacancies by a mean of 0.05 eV (5% of their mean size), and a 3×3×3 mesh then moved 16 voids' barriers by a mean of 0.02 eV (1% of their mean size). VASP's r²SCAN, on the same structures, differed from 23 barriers by a mean of 0.005 eV (0.5% of their mean size). The test of a top's order left 13 voids' barriers unchanged, 12 of them in metallic glasses. Three more, in trial cells of nitrides, gave no comparison, as the repeat found a lower start. No larger cell was tried.", "the_host": {"cells": "3 periodic cells with no surface, chosen from four or five for a low energy and no strong Bragg peak, though so small a cell can be partly ordered or demixed. Learned potentials quenched them from the melt (NEP89, under 1 GPa, at about 100 and 500 K/ps; PET-MAD-S 1.6 at about 200 K/ps), with springs to keep hot anions from pairing. The learned PET-MAD-S 1.6 annealed each briefly and kept whichever of 430 or more local disturbances, swaps of unlike atoms among them, lowered it, and r²SCAN relaxed it to about zero stress. Such a glass can still settle further, and a deposited film can be more porous, less pure or crystalline.", "atoms_in_a_cell": {"N": 54, "Si": 12, "Zr": 46}, "in_r²SCAN_without_spin": {"density_g_cm3": 5.44, "one_cell's_rough_bulk_modulus_GPa": 140, "states_at_the_Fermi_level_per_eV_and_atom": 0.15}}, "over_the_hops": {"on_Zr_sites": {"substitution_energy_eV": {"count": 4, "mean": {"r²SCAN": 2.0, "PBEsol": 2.23, "RPBE": 1.84}, "r²SCAN's_range": [1.61, 2.62], "r²SCAN's_standard_error": 0.24, "methods'_agreement_beyond_0.05_eV": {"on_each_member's_sign": {"agree": 4, "disagree": 0}, "on_each_pair's_order": {"agree": 5, "disagree": 1}}}, "activation_over_the_host's_own_atom_eV": {"count": 1, "mean": {"r²SCAN": -0.28, "PBEsol": -0.46, "RPBE": -0.5}, "methods'_agreement_beyond_0.05_eV": {"on_each_member's_sign": {"agree": 1, "disagree": 0}}}}}, "hops": [{"hop": 1, "cell": 1, "between_sites_of": "Zr", "substitution_energy_eV": {"r²SCAN": 1.61, "PBEsol": 1.82, "RPBE": 1.56}, "activation_over_the_host's_own_atom_eV": {"r²SCAN": -0.28, "PBEsol": -0.46, "RPBE": -0.5}, "barrier_of_the_host's_own_atom_eV": {"r²SCAN": 2.61, "PBEsol": 2.78, "RPBE": 2.51}, "vacancy's_formation_energy_with_no_guest_eV": {"r²SCAN": 1.91, "PBEsol": 2.04, "RPBE": 1.53}, "in_r²SCAN": {"with_no_vacancy": {"distance_from_the_site_Å": 0.8, "neighbours": {"N": {"count": 3, "shortest_Å": 1.7, "mean_Å": 1.73}, "Zr": {"count": 2, "shortest_Å": 2.64, "mean_Å": 2.89}}, "charge_e": null, "moment_μB": 0.0}, "at_the_start": {"neighbours": {"N": {"count": 3, "shortest_Å": 1.67, "mean_Å": 1.73}, "Zr": {"count": 1, "shortest_Å": 2.69, "mean_Å": 2.69}}, "charge_e": null, "moment_μB": 0.0, "atoms_near": "N 0.72 1.35 -0.67; N 0.62 -1.54 -0.44; N -0.92 -0.22 1.52; Zr -0.51 -2.37 1.15; Si -2.41 -1.00 -1.25; Zr 1.73 2.75 0.40; Zr 1.75 1.25 -2.46; Zr -2.06 1.57 2.08; Zr 2.68 -1.88 -0.66; Zr -0.50 -2.70 -1.97; N -3.08 1.75 0.33"}, "at_the_top": {"neighbours": {"N": {"count": 1, "shortest_Å": 1.57, "mean_Å": 1.57}, "Si": {"count": 1, "shortest_Å": 2.36, "mean_Å": 2.36}, "Zr": {"count": 2, "shortest_Å": 2.85, "mean_Å": 2.88}}, "charge_e": null, "moment_μB": 0.0, "atoms_near": "N 1.24 -0.87 -0.39; Si -0.39 0.91 2.14; N 0.66 1.67 -1.67; Zr 0.30 2.83 0.19; Si -0.93 1.44 -2.33; Zr 2.54 -0.57 1.27; N -2.24 -1.42 1.26; Zr 2.66 1.13 -1.42; N 3.02 1.34 0.69; Zr 2.46 -1.95 -1.66"}, "moving_most_across_the_top": "the guest", "at_the_end": {"neighbours": {"N": {"count": 2, "shortest_Å": 1.58, "mean_Å": 1.63}, "Zr": {"count": 3, "shortest_Å": 2.72, "mean_Å": 2.82}}, "charge_e": null, "moment_μB": 0.0}, "jump_Å": 3.74, "neighbours_left_behind": 3, "other_atoms_that_moved_over_1_Å": ["N 1.2"], "band": [[0.0, 0.0], [0.6, 0.53], [1.3, 0.68], [1.8, 0.62], [2.4, 0.68], [3.0, 1.0], [3.5, 1.73], [3.7, 1.38]], "other_bands'_tops_eV": ["1.73"], "moved_with_spin": false, "rise_in_the_cell's_pressure_from_start_to_top_GPa": 0.66, "estimated_change_at_a_relaxed_volume_eV": {"barrier": 0.02}}}, {"hop": 2, "cell": 2, "between_sites_of": "Zr", "no_binding": "The guest's places with and without the vacancy are 1.4 Å apart, so the difference between two sites might count as binding.", "doubts": ["Some of these results are doubtful; see the notes after them."], "substitution_energy_eV": {"r²SCAN": 2.15, "PBEsol": 2.45, "RPBE": 2.02}, "barrier_of_the_host's_own_atom_eV": {"r²SCAN": 2.05, "PBEsol": 2.2, "RPBE": 1.78}, "vacancy's_formation_energy_with_no_guest_eV": {"r²SCAN": 2.21, "PBEsol": 2.77, "RPBE": 2.02}, "in_r²SCAN": {"with_no_vacancy": {"distance_from_the_site_Å": 0.9, "neighbours": {"N": {"count": 3, "shortest_Å": 1.67, "mean_Å": 1.69}, "Zr": {"count": 4, "shortest_Å": 2.61, "mean_Å": 2.81}}, "charge_e": null, "moment_μB": 0.0, "cell's_moment_μB": 0.4}, "at_the_start": {"neighbours": {"N": {"count": 3, "shortest_Å": 1.65, "mean_Å": 1.69}, "Zr": {"count": 4, "shortest_Å": 2.55, "mean_Å": 2.89}}, "charge_e": null, "moment_μB": 0.0, "atoms_near": "N 0.27 -0.96 -1.31; N 1.34 0.86 0.61; N -0.72 -0.45 1.50; Zr 1.27 -1.13 1.90; Zr 2.07 1.67 -1.15; N 0.29 1.84 -2.29; Zr -1.61 1.46 2.00; N -2.11 2.07 -0.29; Zr 2.37 -1.73 -1.09; Zr -0.59 -2.61 -2.19; Si -2.92 -0.73 -1.81; Zr 0.57 0.08 -3.48; N 2.61 0.07 -2.37"}, "at_the_top": {"neighbours": {"N": {"count": 2, "shortest_Å": 1.59, "mean_Å": 1.62}, "Zr": {"count": 4, "shortest_Å": 2.68, "mean_Å": 3.02}}, "charge_e": null, "moment_μB": 0.0, "atoms_near": "N 0.42 0.81 1.30; N -0.27 -1.52 -0.61; N 1.87 0.67 -1.41; Zr 0.92 -0.99 -2.31; Si -1.42 1.07 -2.05; N -0.10 -2.03 2.32; Zr -2.08 -1.57 -1.69; Zr 2.59 0.69 1.60; Zr -0.01 -0.06 3.16; Zr -0.89 -3.11 0.73; Zr 0.08 3.00 1.75; Si -3.39 -0.50 0.73; N 2.98 -1.84 0.84"}, "moving_most_across_the_top": "the guest", "at_the_end": {"neighbours": {"N": {"count": 3, "shortest_Å": 1.65, "mean_Å": 1.67}, "Zr": {"count": 4, "shortest_Å": 2.62, "mean_Å": 2.86}}, "charge_e": null, "moment_μB": 0.0, "cell's_moment_μB": 0.6}, "jump_Å": 3.06, "neighbours_left_behind": 5, "other_atoms_that_moved_over_1_Å": ["N 1.3"], "band": [[0.0, 0.0], [0.7, 0.22], [1.2, 0.01], [1.3, 0.48], [1.6, 0.74], [1.9, 0.65], [1.9, 0.66], [2.2, 0.83], [2.8, 0.71], [3.1, 0.24]], "moved_with_spin": false, "rise_in_the_cell's_pressure_from_start_to_top_GPa": 0.72, "estimated_change_at_a_relaxed_volume_eV": {"barrier": 0.04}}, "notes_on_the_results": {"doubts": ["At the end, the guest lies over 1 Å from its place in the hop of the host's own atom."]}}, {"hop": 3, "cell": 2, "between_sites_of": "Zr", "no_barrier": "The guest hardly rests at its start, as its path rises by under 0.05 eV, on the band or in the single points.", "no_binding": "The pair falls from its start with hardly any barrier, so that is no resting place.", "substitution_energy_eV": {"r²SCAN": 1.63, "PBEsol": 1.94, "RPBE": 1.49}, "barrier_of_the_host's_own_atom_eV": {"r²SCAN": 0.39, "PBEsol": 0.32, "RPBE": 0.45}, "vacancy's_formation_energy_with_no_guest_eV": {"r²SCAN": 4.47, "PBEsol": 4.95, "RPBE": 3.87}, "in_r²SCAN": {"with_no_vacancy": {"distance_from_the_site_Å": 0.5, "neighbours": {"N": {"count": 4, "shortest_Å": 1.75, "mean_Å": 1.84}, "Zr": {"count": 4, "shortest_Å": 2.72, "mean_Å": 2.83}}, "charge_e": null, "moment_μB": 0.0}, "at_the_start": {"neighbours": {"N": {"count": 3, "shortest_Å": 1.62, "mean_Å": 1.69}, "Zr": {"count": 4, "shortest_Å": 2.61, "mean_Å": 2.79}}, "charge_e": null, "moment_μB": 0.0, "atoms_near": "N -0.91 -0.74 1.12; N 1.63 -0.54 -0.16; N -0.21 1.72 0.11; Zr -0.94 1.24 2.10; Zr 1.85 1.84 0.67; Zr 0.97 -2.12 1.39; N -0.54 -1.67 -2.49; Zr 1.47 -2.16 -1.74; N 1.08 1.14 2.77; Zr 0.00 2.93 -1.60; N 0.50 -3.32 -0.34; N 0.95 1.64 -2.90"}}}, {"hop": 4, "cell": 3, "between_sites_of": "Zr", "no_binding": "The guest's places with and without the vacancy are 1.0 Å apart, so the difference between two sites might count as binding.", "doubts": ["Some of these results are doubtful; see the notes after them."], "substitution_energy_eV": {"r²SCAN": 2.62, "PBEsol": 2.69, "RPBE": 2.29}, "barrier_of_the_host's_own_atom_eV": {"r²SCAN": 2.83, "PBEsol": 2.83, "RPBE": 2.58}, "vacancy's_formation_energy_with_no_guest_eV": {"r²SCAN": 5.22, "PBEsol": 5.4, "RPBE": 4.23}, "in_r²SCAN": {"with_no_vacancy": {"distance_from_the_site_Å": 0.8, "neighbours": {"N": {"count": 3, "shortest_Å": 1.71, "mean_Å": 1.73}, "Zr": {"count": 1, "shortest_Å": 2.81, "mean_Å": 2.81}}, "charge_e": null, "moment_μB": 0.0}, "at_the_start": {"neighbours": {"N": {"count": 3, "shortest_Å": 1.62, "mean_Å": 1.67}, "Zr": {"count": 1, "shortest_Å": 2.59, "mean_Å": 2.59}}, "charge_e": null, "moment_μB": 0.0, "atoms_near": "N 0.55 1.30 0.80; N -1.59 -0.40 0.23; N 1.27 -1.17 0.10; Zr 1.47 -0.14 2.12; N 0.93 1.22 -2.57; Zr -2.85 -0.81 -1.20; Zr -2.31 -1.53 1.82; Zr 0.96 -3.19 -0.16; N -1.70 -0.64 -2.93; N -0.90 -3.19 0.99; Zr 1.65 2.75 1.38; Zr 3.32 -1.18 -0.66"}, "at_the_top": {"neighbours": {"N": {"count": 3, "shortest_Å": 1.62, "mean_Å": 1.66}, "Zr": {"count": 1, "shortest_Å": 2.58, "mean_Å": 2.58}}, "charge_e": null, "moment_μB": 0.0, "cell's_moment_μB": 0.0, "atoms_near": "N 0.55 1.30 0.79; N -1.58 -0.41 0.20; N 1.27 -1.18 0.08; Zr 1.50 -0.13 2.10; N 0.90 1.39 -2.66; Zr -2.84 -0.82 -1.22; Zr -2.29 -1.56 1.79; Zr 0.96 -3.20 -0.20; N -1.68 -0.66 -2.96; N -0.90 -3.22 0.96; Zr 1.67 2.76 1.34; Zr 3.32 -1.21 -0.61"}, "moving_most_across_the_top": "Si, 5.8 Å from the guest", "at_the_end": {"neighbours": {"N": {"count": 3, "shortest_Å": 1.65, "mean_Å": 1.69}, "Zr": {"count": 2, "shortest_Å": 2.62, "mean_Å": 2.81}}, "charge_e": null, "moment_μB": 0.0}, "jump_Å": 2.28, "neighbours_left_behind": 1, "other_atoms_that_moved_over_1_Å": ["Si 1.7"], "band": [[0.0, 0.0], [0.1, -0.01], [0.0, 0.01], [0.0, 0.13], [0.1, 0.23], [0.1, -0.41], [0.1, -0.69], [0.5, -0.37], [1.3, -0.36], [1.8, -0.17], [2.3, -0.31]], "band's_warnings": ["neb_end_point"], "other_bands'_tops_eV": ["0.23"], "moved_with_spin": false, "rise_in_the_cell's_pressure_from_start_to_top_GPa": 0.28, "estimated_change_at_a_relaxed_volume_eV": {"barrier": -0.04}}, "notes_on_the_results": {"doubts": ["The motion across the top is chiefly that of other atoms, so the barrier of the hopping atom's own step may differ.", "Between its ends the band dips 0.4 eV below both, so the barrier isn't that of leaving the lowest state on the way.", "At the end, a host atom lies over 1 Å from its place in the hop of the host's own atom."]}}], "run_times": ["r²SCAN relaxations and elastic bands in our DFT code, for a hop into a vacancy, 4 runs (111 atoms): 23 to 46 s each on one H200.", "searches for lower electronic states, and single points in r²SCAN, PBEsol and RPBE, in our DFT code, 7 runs (111 to 112 atoms): 25 to 129 s each on one H200.", "a search for paths on the learned potential PET-MAD-S 1.6, 4 runs (111 atoms): 688 to 920 s each on 4 vCPUs (AMD EPYC).", "r²SCAN relaxations and elastic bands in our DFT code, for a hop into a vacancy, 4 runs (111 atoms): 37 to 62 s each on one H100.", "searches for lower electronic states, and single points in r²SCAN, PBEsol and RPBE, in our DFT code, 8 runs (111 to 112 atoms): 27 to 103 s each on one H100.", "r²SCAN relaxations in our DFT code, of a guest on the host's site, 4 runs (112 atoms): 154 to 201 s each on 8 vCPUs (AMD EPYC 9755).", "r²SCAN relaxation of an element's crystal in our DFT code, 2 runs (2 atoms): 7 to 12 s each on 8 vCPUs (AMD EPYC).", "PBEsol relaxation of an element's crystal in our DFT code, 2 runs (2 atoms): 6 to 8 s each on 8 vCPUs (AMD EPYC).", "RPBE relaxation of an element's crystal in our DFT code, 2 runs (2 atoms): 6 to 9 s each on 8 vCPUs (AMD EPYC)."]}